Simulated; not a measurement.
{"formula": "YbRh3B2", "space_group": "P6/mmm", "property": "orbital make-up of the electronic states", "method": {"name": "r²SCAN, with Löwdin's projections of the states", "program": "our DFT code", "known_error": "In our tests on 61 crystals, our DFT code and VASP agreed within 0.05 eV on a centre and 1 point on a share nine times in ten, but another choice of orbitals often changes a share by 10 to 60% of itself, and typically moves a centre by 0.1 eV, or by 0.3 for an early metal's d and 0.7 for a metal's p."}, "notes": ["Our DFT code projects the states on free atoms' orbitals, made orthogonal by Löwdin's method, and our own script averages over energy, so counts and shares are approximate.", "A shell's centre is the mean energy of the middle 80% of its filled states, over all its element's atoms, and its marks are the means around their 10% and 90% points. Its count includes its share of the bonds, so a formally empty shell has one too.", "Energies are from the Fermi level, and states are counted down to −12 eV, or −17 for Yb 5d and B 2p. A shell may have gaps between its marks, so its centre is a mean and needn't be a level. Weight in a distant band can pull a mark far out, and the centre too.", "Densities of states are of both spins, and are converged to about 5%, except beside narrow peaks and in dips. Those at the Fermi level are averaged over about 0.1 eV, so beside a steep edge they take in its tail.", "The rest of the states lies in shells that aren't named, such as most elements' outer s, or in no orbital, as between the atoms. Most metals' empty p shells aren't projected on, so their neighbours' counts and shares take in part of that weight.", "The d shell of Yb is wide enough to take in part of the neighbours' states, so its weight in the filled states and at the Fermi level can be too high.", "These states are calculated without spin–orbit coupling, which would split Yb 4f.", "The remaining notes are on the crystal's structure and ground state.", "r²SCAN binds trivalent Yb too weakly, by about 0.6 eV for each Yb atom beyond its usual error, and divalent YbCl₂ by 0.4, in our tests against measurement. It also puts Yb's filled 4f levels too high, which narrows the gap of a compound of divalent Yb or closes it."], "caution": "The crystal's structure or ground state is in some doubt; see the notes after the results.", "values": {"filled_shells": {"Yb 5d": {"electrons_per_atom": 1.7, "centre_eV": -3.73, "lower_mark_eV": -8.7, "upper_mark_eV": -1.1}, "Yb 4f": {"electrons_per_atom": 13.7, "centre_eV": -0.52, "lower_mark_eV": -0.9, "upper_mark_eV": -0.2}, "Rh 4d": {"electrons_per_atom": 8.2, "centre_eV": -3.48, "lower_mark_eV": -6.4, "upper_mark_eV": -1.5}, "B 2p": {"electrons_per_atom": 2.3, "centre_eV": -4.67, "lower_mark_eV": -6.8, "upper_mark_eV": -1.7}}, "states_at_the_fermi_level_per_eV_per_atom": null, "mean_states_per_eV_per_atom_in_ranges_from_the_fermi_level": {"−1.5 to 0 eV": 1.8, "−0.3 to 0 eV": null, "0 to 0.3 eV": 0.4, "0 to 1.5 eV": 0.46}, "shares_at_the_fermi_level_percent": {"Yb 4f": 75, "Rh 4d": 16, "B 2p": 3, "Yb 5d": 3, "the rest": 3}, "states_at_the_fermi_level_per_eV_per_atom_of_its_element": null}, "structure": {"cell": {"a": 5.532, "c": 2.936}, "sites": [["Yb", "1a", 0, 0, 0], ["Rh", "3g", 0.5, 0, 0.5], ["B", "2c", "1/3", "2/3", 0]], "relaxed_in": "r²SCAN", "starting_structure": "a calculated one from the Materials Project"}, "ground_state": {"method": "r²SCAN", "program": "our DFT code", "energy_above_hull_meV_per_atom": 0, "magnetic_order": "antiferromagnetic", "kind_of_order_is_decided_in_this_method": false}, "notes_on_the_results": {"notes": ["No value is given for the states at the Fermi level, since the states vary too steeply with energy there for an average to describe them.", "No mean is given from −0.3 to 0 eV, since so many states lie near the range's far end that the table's steps of 0.05 eV, with a slight error in the Fermi level, could change it by over a tenth.", "Within 1.5 eV of the Fermi level the density of states, per eV and atom and averaged over about 0.1 eV, is highest (4.35) at −0.55 eV. It stays above half of that from −0.78 to −0.23 eV. Within 1.5 eV of the Fermi level it is lowest (0.33) at +0.80 eV.", "The remaining notes are on the crystal's structure and ground state.", "The magnetic order is undecided, since the lowest states are too close to rank with confidence. DFT often gives a metal weak moments that the real one lacks, so this one's may not be real."]}, "run_times": {"this_property": ["Our DFT code, r²SCAN single point with density of states (12 atoms, 384 k-points, 2,156-point k-mesh for the density of states, spin-polarised): 41 s on 16 vCPUs (AMD EPYC)."]}}